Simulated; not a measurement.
{"step": "Rh(acac)* + O* → Rh(CH3C(O)CHC(CH2)O)* + OH*", "abbreviations": {"acac": "acetylacetonate, C5H7O2"}, "face": "Rh(111)", "about": "Part of a network of reactions for the thermal atomic layer deposition of Rh on itself. The slab was cut from the crystal at rev-vdW-DF2's lattice (a = 3.811 Å), and is 6.6 Å thick, with its lowest 50% of atoms held. In rev-vdW-DF2's tests of this slab with Cl, CO and an adatom, a finer k-mesh than the energies' moved an energy of adsorption by up to 0.01 eV (0.6%), a wider cell (where the site was the same) by 0.04 eV (2.1%), and more held layers by 0.06 eV (3.0%), where the percentages are of those energies' mean size. The clean slab has no moment in rev-vdW-DF2, but r²SCAN+rVV10 has a magnetic state that is 3 meV an atom lower, which isn't used.", "method": "Plane-wave PAW DFT in our DFT code. rev-vdW-DF2 made the structures and vibrations, from starts that learned potentials proposed, and r²SCAN+rVV10, optB88-vdW and RPBE are single points on those structures. optB88-vdW is close kin to rev-vdW-DF2, so their agreement shows little, and RPBE has no dispersion, so it binds large fragments too weakly. A star marks what is adsorbed. Each fragment is alone in its cell on a clean face, where a film that grows is crowded and rough. Energies are electronic, with no zero-point energy unless they say so. The slab is Rh64, with its lowest 32 atoms held, in a cell of 1.01 nm² by 25 Å, with a dipole correction. Its k-mesh is 2×2 shifted for structures and 3×3 shifted for energies, which are extrapolated from a Gaussian smearing of 0.2 eV. Each energy had a search for lower electronic states. rev-vdW-DF2's also tested for a magnet, and the other methods have spin only where it found one. Wavenumbers are with the slab held still, so by the reduced mass the stretch of a bond to one of its atoms is too low, by up to about half where that atom is much the lighter. Reactants and products are each at their lowest found, and apart, from runs that aren't among those timed here. Atoms count as bonded within 1.22 times the sum of their covalent radii plus 0.1 Å, and hollows of different stacking aren't told apart.", "search": "The learned potential PET-MAD began 18 scans and 40 guesses with the bonds half made, and refined the lowest, which it also tried at 24 other places. Another learned potential climbed from 32 copies of the lowest tops. DFT tried 2 of the lowest paths, and a lower one may exist. Moves between sites and conformers are taken to be faster than the step. One calculator jumped between all these structures, which is the likely cause of any warning on its trajectory's energy.", "known_errors": ["Against 15 barriers of small molecules on Ru, Rh, Ir and NiAl, derived from measurements (three are those of functionals that match molecular beams, one of them RPBE), the mean absolute error was 0.41 eV (46% of the mean size) in rev-vdW-DF2, 0.50 (55%) in r²SCAN+rVV10, 0.35 (39%) in optB88-vdW and 0.16 (18%) in RPBE. On average rev-vdW-DF2 put the 7 from the gas 0.56 eV (77%) too low, the 5 splittings on the surface 0.29 eV (31%) too low and the 3 recombinations 0.28 eV (22%) too high. In rev-vdW-DF2, 29 differences between them of over 0.2 eV (0.87 on average) were 58% off, and 86% had the right sign. So rev-vdW-DF2 missed our pass mark (0.2 eV and 25%, with differences under 50% off and 85% right in sign). RPBE met it. Trends between faces are barely tested. No measured case had a halogen, a precursor or a large ligand, or was on Mo or a silicide.", "In all 26 whole reactions that were checked against tabulated enthalpies (of metal halides, carbonyls and RuO₄), all four methods put the way from the gaseous precursor to the film too far uphill, by a mean 1.6 to 1.9 eV a molecule (47% to 57% of the mean size). Their spread doesn't show this error, and how it's shared among the steps is unknown.", "A random 162 steps were searched again on PET-MAD alone, about three times as hard and from another seed. In rev-vdW-DF2 its top was over 0.1 eV lower (about 14% of a typical barrier) in 24, and that much higher in 11. Only 10 of the lower ones were converged saddles that lead to the products, and those were at most 0.5 eV lower.", "As a test of the program alone, VASP made r²SCAN+rVV10 single points on the same structures for 1099 steps of smaller fragments without spin. Its barriers differed from our DFT code's by a mean 0.004 eV (0.6% of their mean size), and by at most 0.03."], "outcome": "The top is a saddle that was converged on DFT's forces, with a negative curvature along its mode. DFT relaxations from its two sides gave the structures before and after it. Those could stop at 0.05 eV/Å, so either may be a shelf and no true minimum.", "top_above_the_reactants_eV": {"rev-vdW-DF2": 1.0, "r²SCAN+rVV10": 0.98, "optB88-vdW": 1.02, "RPBE": 1.18, "range": "0.20 eV, 19% of their mean size (0.04 eV without RPBE)"}, "reaction_energy_eV": {"rev-vdW-DF2": -0.24, "r²SCAN+rVV10": -0.41, "optB88-vdW": -0.16, "RPBE": 0.14, "range": "0.55 eV, 232% of their mean size (0.25 eV without RPBE)", "signs": "differ, but only by RPBE's"}, "rates": {"about": "By transition-state theory, at kT/h over the highest in free energy of the top and the two sides, with no tunnelling, diffusion or count of equivalent paths. Where two fragments meet, a constant is per site, and is to be multiplied by both coverages. The adsorbate's atoms vibrate harmonically on a rigid slab, with imaginary modes and those under 50 cm⁻¹ raised to that, which understates the entropy of what is loosely bound.", "°C": [200, 300, 400], "forward": {"rev-vdW-DF2_zero_point_change_to_the_top_eV": -0.07, "rev-vdW-DF2_prefactor_over_the_top_at_300_°C_per_s": "6.3e+11", "log10_rate_constant_per_s": {"rev-vdW-DF2": [1.9, 3.6, 4.9], "r²SCAN+rVV10": [2.1, 3.8, 5.0], "optB88-vdW": [1.7, 3.4, 4.7], "RPBE": [0.0, 2.1, 3.5], "range": [2.1, 1.7, 1.5], "range_without_RPBE": [0.4, 0.4, 0.3]}}, "backward": {"rev-vdW-DF2_zero_point_change_to_the_top_eV": -0.02, "rev-vdW-DF2_prefactor_over_the_top_at_300_°C_per_s": "3.2e+12", "log10_rate_constant_per_s": {"rev-vdW-DF2": [-0.5, 1.8, 3.4], "r²SCAN+rVV10": [-2.1, 0.5, 2.3], "optB88-vdW": [0.1, 2.3, 3.8], "RPBE": [1.7, 3.6, 4.9], "range": [3.8, 3.1, 2.6], "range_without_RPBE": [2.2, 1.8, 1.5]}}}, "in_rev-vdW-DF2": {"apart": {"Rh(acac)*": "Rh to 3 Rh; C to 1 Rh", "O*": "O to 3 Rh", "Rh(CH3C(O)CHC(CH2)O)*": "Rh to 3 Rh; C to 1 Rh (×2); O to 1 Rh", "OH*": "O to 3 Rh"}, "along_the_path": {"before": {"eV_against_the_top_on_the_structures_mesh": -1.03, "parting_C2–H3_Å": 1.1, "forming_H3–O16_Å": 2.67, "bonded": "Rh to 3 Rh; C to 1 Rh; O to 3 Rh"}, "top": {"eV_against_the_top_on_the_structures_mesh": 0.0, "parting_C2–H3_Å": 1.86, "forming_H3–O16_Å": 1.02, "bonded": "Rh to 3 Rh; C to 1 Rh; O to 3 Rh"}, "after": {"eV_against_the_top_on_the_structures_mesh": -0.04, "parting_C2–H3_Å": 2.02, "forming_H3–O16_Å": 1.0, "bonded": "Rh to 3 Rh; O to 1 Rh; C to 1 Rh; O to 3 Rh"}}, "at_the_top": {"bonds_to_the_slab_Å": {"Rh1–Rh(s)": [2.45, 2.51, 2.64], "C8–Rh(s)": [2.2], "O16–Rh(s)": [2.12, 2.13, 2.15]}, "own_bonds_Å": {"C2–C6": 1.38, "Rh1–O7": 2.01, "C6–O7": 1.33, "C6–C8": 1.49, "C8–C10": 1.47, "C10–C11": 1.5, "Rh1–O15": 2.09, "C10–O15": 1.27}, "bader_charge_e": -0.67, "bader_charges_e": {"Rh1": 0.49, "C2": -0.13, "C6": 0.59, "O7": -1.0, "C8": -0.11, "C10": 0.8, "C11": 0.01, "O15": -1.07, "O16": -1.02}, "work_function_eV": {"clean": 5.43, "with_it": 4.71}, "d_band_centre_of_the_bonded_atoms_when_clean_eV": -1.77, "largest_move_of_a_slab_atom_Å": 0.18, "wavenumbers_cm-1": "81i 63 72 87 93 138 146 161 174 217 235 247 253 260 307 380 405 475 526 570 619 638 672 681 741 821 845 903 944 975 978 993 1153 1238 1279 1333 1364 1394 1418 1468 1484 2740 2928 2993 3000 3037 3050 3147", "structure_Å": "Rh1 0.00 0.00 1.95; C2 -2.63 -2.85 3.55; H3 -3.83 -3.55 2.31; H4 -2.53 -3.87 3.91; H5 -3.40 -2.21 3.98; C6 -1.61 -2.28 2.82; O7 -1.65 -0.98 2.56; C8 -0.44 -3.09 2.37; H9 -0.57 -4.15 2.60; C10 0.84 -2.60 2.89; C11 1.86 -3.59 3.38; H12 1.69 -3.76 4.45; H13 1.77 -4.55 2.85; H14 2.88 -3.19 3.26; O15 1.09 -1.37 3.08; O16 -4.29 -3.87 1.46; Rh(s) -1.63 -0.77 0.03; Rh(s) 1.15 -0.82 -0.05; Rh(s) -0.28 1.61 0.05; Rh(s) -0.24 -3.13 0.18; Rh(s) -4.28 -5.49 0.05; Rh(s) -5.68 -3.09 0.05; Rh(s) -2.96 -3.12 -0.01"}}, "run_times": ["a search for a fragment's poses with the learned potential PET-MAD (79 atoms): 272 s on 16 vCPUs (AMD EPYC).", "a search for a step's saddles with the learned potential PET-MAD (80 atoms): 1,417 s on 16 vCPUs (AMD EPYC).", "rev-vdW-DF2 search for a saddle and its ends in our DFT code, with the learned potential PET-MAD choosing the steps (80 atoms): 782 s on 16 vCPUs (AMD EPYC).", "rev-vdW-DF2 relaxation of a slab in our DFT code (64 atoms): 27 s on 16 vCPUs (AMD EPYC).", "rev-vdW-DF2 single point on a slab in our DFT code, with a search for lower electronic states, 3 runs (64 to 80 atoms): 18 to 303 s each on 16 vCPUs (AMD EPYC).", "r²SCAN+rVV10 single point on a slab in our DFT code, with a search for lower electronic states, 2 runs (64 to 80 atoms): 101 to 126 s each on 16 vCPUs (AMD EPYC).", "optB88-vdW single point on a slab in our DFT code, with a search for lower electronic states, 2 runs (64 to 80 atoms): 38 to 40 s each on 16 vCPUs (AMD EPYC).", "RPBE single point on a slab in our DFT code, with a search for lower electronic states, 2 runs (64 to 80 atoms): 29 to 43 s each on 16 vCPUs (AMD EPYC).", "searches for saddles and their ends with a learned potential, and not DFT (80 atoms): 20 s on one shared H100.", "rev-vdW-DF2 force constants of an adsorbate by finite differences in our DFT code, 3 runs (80 atoms): 417 to 622 s each on 16 vCPUs (AMD EPYC)."]}